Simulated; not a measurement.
{"formula": "V2Cr2Mn", "space_group": "Cmcm", "property": "plasma frequency and Fermi velocity", "method": {"name": "r²SCAN", "program": "The DFT code and BoltzTraP2 26.3.1", "known_error": "In our tests on 28 metals, its plasma frequencies missed the measured ones by 13% in the median and were mostly too high, most of all in the magnets Fe and FeSn, at 1.7 and 2.6 times the measured."}, "notes": ["BoltzTraP2 interpolated the bands from 2528 irreducible k-points. The sums over the Fermi surface are at 300 K, without spin–orbit coupling. The plasma frequency is Drude's, unscreened. All electrons are taken to have one mean free path λ, which isn't calculated. Correlations that make electrons heavier are left out.", "These are the figures of the magnetic order that is given, and can change much with that order.", "The remaining notes are on the crystal's structure and ground state.", "r²SCAN puts the magnetic metals Cr, Fe and Co too low in energy beside many of their compounds, so one that has been made can seem unstable, most of all where that element is among its competing phases.", "r²SCAN can give a metal moments that are too large, or that the real one lacks, and can choose the wrong order.", "r²SCAN's large moments on V made several metals' volumes over 5% too large in our tests."], "values": {"plasma_frequency_eV": 3.67, "rms_fermi_velocity_1e5_m_per_s": 3.64, "resistivity_times_mean_free_path_1e-16_ohm_m2": 14.7, "lowest_plasma_frequency_eV": 1.83, "highest_plasma_frequency_eV": 4.68, "resistivity_times_mean_free_path_along_best_axis_1e-16_ohm_m2": 9.02, "resistivity_times_mean_free_path_along_worst_axis_1e-16_ohm_m2": 53.7}, "structure": {"cell": {"a": 2.963, "b": 20.966, "c": 4.162}, "sites": [["V", "4c", 0, 0.0482, 0.25], ["V", "4c", 0, 0.851, 0.25], ["Cr", "4c", 0, 0.2507, 0.25], ["Cr", "4c", 0, 0.4493, 0.25], ["Mn", "4c", 0, 0.6502, 0.25]], "relaxed_in": "r²SCAN", "starting_structure": "a calculated one from the Alexandria database"}, "ground_state": {"method": "r²SCAN", "program": "dft", "energy_above_hull_meV_per_atom": 24, "magnetic_order": "antiferromagnetic"}, "notes_on_the_results": {"notes": ["The plasma frequency is 4.68 eV along a, 3.90 along c and 1.83 along b, with a root mean square of 3.67. On their own k-mesh, these sums have 0.50 states per eV and atom at the Fermi level.", "The resistivity times λ is 9.02 × 10⁻¹⁶ Ω m² along a, 13.5 along c and 53.7 along b, with a harmonic mean of 14.7."]}, "run_times": {"this_property": ["r²SCAN single point with band energies, 20 runs (20 atoms, 400 k-points, spin-polarised): from 60 s (bands at 75 k-points) to 3.0 min (bands at 320 k-points) on 16 vCPUs (AMD EPYC), summing to 34 min.", "BoltzTraP2, band interpolation and Boltzmann transport, 5 runs (20 atoms): from 8 s (30 bands, 75 irreducible k-points) to 68 s (36 bands, 2,528 irreducible k-points) on 4 vCPUs (AMD EPYC), summing to 1.9 min.", "Together these used 9.2 vCPU-hours."]}}